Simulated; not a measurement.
{"formula": "SrSe", "space_group": "Fm-3m", "property": "the optical frequencies, with the atoms that move in each", "method": {"name": "lattice dynamics at Γ, starting from the crystal as relaxed in HSE06", "program": "our DFT code", "run_in": "HSE06", "as_run": ["Our DFT code calculated the vibrations at Γ by perturbation theory in HSE06, for the relaxed crystal."], "in_general": "The harmonic frequencies at the zone centre of the primitive cell are calculated in the ground state's own method and magnetic order, for a metal or an insulator. They leave out the longitudinal shift, anharmonicity and the rest of the zone, so they can't show that a crystal is stable. Against 15 or more crystals' measurements, r²SCAN's and HSE06's highest frequency was typically 2 or 3% off, more if soft. Our DFT code gives the force constants, or VASP the forces on displaced atoms, from which our own scripts take them. The scripts impose the crystal's symmetry and the acoustic sum rule, and find the modes."}, "notes": ["Our DFT code calculated the vibrations at Γ by perturbation theory in HSE06, for the relaxed crystal."], "structure": {"cell": {"a": 6.276}, "sites": [["Sr", "4a", 0, 0, 0], ["Se", "4b", 0.5, 0.5, 0.5]], "relaxed_in": "HSE06", "starting_structure": "a measured one from the Crystallography Open Database"}, "values": {"lowest_optical_vibration_at_Γ_in_cm⁻¹": 132, "highest_vibration_at_Γ_without_the_longitudinal_shift_in_cm⁻¹": 132}, "notes_on_the_results": {"notes": ["Optical vibrations at Γ in cm⁻¹: 132 (×3). Its kinetic energy is 53% Se and 47% Sr. In a polar crystal these are the transverse frequencies.", "Each element's frequency in cm⁻¹, if one of its atoms moved in every primitive cell, all in step, with the other atoms held, as a root mean square over sites and directions: Sr 91 and Se 96. The root mean square of all the frequencies at Γ, with the three acoustic ones as zero, is 94 cm⁻¹."]}, "run_times": {"this_calculation": ["Our DFT code, HSE06 DFPT Γ-point phonons with their ground state (2 atoms, 5×5×5 k-mesh): 12 s on 16 vCPUs (Intel Xeon)."]}}